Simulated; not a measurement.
{"formula": "CuAlSe2", "space_group": "I-42d", "property": "piezoelectric response", "method": {"name": "r²SCAN, from the Berry phases and stresses of strained cells, the Born charges and the vibrations at Γ, at 0 K", "program": "dft", "known_error": "In our tests of r²SCAN on three crystals like wurtzite, d₃₃ was 2 to 20% from the measured one, and a soft crystal's coefficients, or those whose electrons' and atoms' parts largely cancel, can be much further off."}, "notes": ["The coefficients are the independent ones of one domain, in Voigt's notation, with x along a and y in the plane of a and b. e is for a held strain, and d for a free crystal.", "The remaining notes are on the crystal's structure and ground state.", "r²SCAN puts Cu's and Ag's filled d levels too high, so such a compound's gap is typically 0.6 to 1.1 eV too narrow, and can close."], "caution": "Some of these results are doubtful; see the notes after them.", "values": {"largest_longitudinal_e_C_per_m2": 0.05, "largest_longitudinal_d_pC_per_N": 0.6, "largest_shear_d_pC_per_N": 1.3, "size_of_hydrostatic_d_pC_per_N": 0.0, "largest_longitudinal_g_mV_m_per_N": 7.9, "largest_thickness_coupling_k2_percent": 0.0, "largest_shear_thickness_coupling_k2_percent": 0.1, "largest_clamped_film_e31f_C_per_m2": 0.06, "largest_harvesting_figure_GPa": 0.0, "e_C_per_m2": {"e14": 0.06, "e36": 0.03}, "d_pC_per_N": {"d14": 1.3, "d36": 0.6}, "elastic_constants_GPa": {"C11": 97.9, "C12": 57.2, "C13": 60.0, "C33": 100, "C44": 43.3, "C66": 42.4}}, "structure": {"cell": {"a": 5.595, "c": 11.046}, "sites": [["Cu", "4a", 0, 0, 0], ["Al", "4b", 0, 0, 0.5], ["Se", "8d", 0.2526, 0.25, 0.125]], "relaxed_in": "r²SCAN", "starting_structure": "a measured one from the Crystallography Open Database"}, "ground_state": {"method": "r²SCAN", "program": "dft", "energy_above_hull_meV_per_atom": 0, "magnetic_order": "none"}, "notes_on_the_results": {"notes": ["The longitudinal e is largest in size along (x, y, z) = (0.58, 0.58, 0.58), at +0.05 C/m². Of that, −0.68 comes from the electrons with the atoms held, and +0.73 from the atoms' shifts.", "A plate's most nearly longitudinal thickness vibration has a coupling k² of under 0.1%, however the plate is cut. A shear thickness vibration's k² is up to 0.1%, with the normal along the lattice's [110].", "In a film that its substrate holds in the plane, the transverse coefficient e₃₁,f, which is the charge on its faces for a stretch in the plane, is up to 0.06 C/m² in size, with the film's normal along a. The harvesting figure e₃₁,f²/ε is under 0.1 GPa.", "In size, the largest longitudinal d is 0.6 pC/N, along (x, y, z) = (0.58, 0.58, 0.58). The largest voltage coefficient g of a plate with electrodes on its faces, which is d over the free crystal's permittivity, both along its normal, is 7.9 mV m/N, along (x, y, z) = (0.58, 0.58, 0.57). The largest shear coefficient of any cut is 1.3 pC/N in size, with the field along a, and the shear in the plane normal to the field. The crystal isn't polar, so an equal pressure on all sides gives no polarisation.", "No total e here reaches 0.1 C/m², and two programs' values can differ by 0.02 C/m², so e and the figures that follow from it are rough."]}, "run_times": {"this_property": ["r²SCAN DFPT Γ-point phonons, permittivity and Born charges with their ground state (8 atoms, 5×5×5 k-mesh, 6×6×6 k-mesh for the field's response in a reduced basis): 4.8 min on 16 vCPUs (Intel Xeon).", "r²SCAN single point with Berry-phase polarisation, 5 runs (8 atoms, 6×6×6 k-mesh): 17 s to 1.8 min each on 4 vCPUs, summing to 4.2 min.", "Together these used 93 vCPU-minutes."]}}